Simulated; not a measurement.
{"material": "amorphous SiO₂/largely crystalline HfO₂ with an oxide layer of 75% Ho and 25% Ce", "family": "dipole layers between amorphous silica and largely crystalline hafnia", "design": {"dopant": "Ho", "codopant": "Ce", "share": 25}, "added_cations_1e14_per_cm2": {"Ce": 1.81, "Ho": 5.44}, "method": "Learned potentials made this structure. NEP89 quenched the two films, and PET-MAD relaxed them, and then, with every mass set to 25 u, melted the middle of the stack at 5000 K, held it at 3200 K for 4.5 ps, cooled it to 1400 K in 9 ps and then to 100 K, and relaxed it. r²SCAN in our DFT code at 500 eV (PAW, Γ point, dipole correction) then relaxed it for up to 12 steps, towards 0.12 eV/Å. Atoms tagged 0 stayed where the potentials put them, and those tagged 2 moved as one body. The undoped stacks' and crystalline oxides' values were calculated beforehand in our DFT code, with the same PAW files. A threshold shift is the vacuum step of a blank, which is the same stack with a layer of HfO₂, less this stack's. The learned potential is poor for open 4f shells, so it melted Y in place of Ho, and only the DFT relaxation tells the two apart. There Ho is trivalent, with its 4f electrons held in the core, so their levels are left out of the gap.", "check_against_measurements": "This method missed its check: for six elements, differences between mean shifts were 0.32 V off, where 0.25 was allowed and predicting no change gives 0.44. That supports a large change's direction, and not its size. The other quantities are unchecked. No measured shift was compared for Ce. No measured shift was compared for Ho.", "limits": "There is no silicon channel, gate metal or fixed charge, and the layer was put at the interface by hand. The potentials have no explicit long-range electrostatics. PET-MAD's energies favour large dipoles more than r²SCAN's do, so it probably exaggerates differences between layers. The slab's free faces can set its gap. The melt's height is fixed by an assumed volume for each oxide, which the added thickness mostly repeats.", "note": "This is one small glass. Its step scatters from glass to glass by 0.6 to 1.2 V, depending on the layer, so only the mean of many is a prediction. A state's shares are as our DFT code divides it among the atoms, and another division would give other shares.", "caution": "Some of these results are doubtful; see the notes after them.", "zero_of_the_shifts": "The blank only adds HfO₂ to HfO₂, which should shift nothing, yet its vacuum step lies 0.26 ± 0.05 V from that of the stack with no layer, for an unknown cause. So the zero of these shifts is unsure by about that much, and those from the blank were mostly more negative than the measured ones.", "threshold_shift_of_all_cells_V": {"mean": -0.411, "standard_error": 0.067, "cells": 126, "mean_from_the_stack_with_no_layer": -0.133}, "r2SCAN": {"vacuum_step_hafnia_less_silica_eV": -0.334, "slab_gap_eV": 1.838, "highest_filled_state_shares": {"O": 0.95, "Si": 0.0, "Hf": 0.04, "Ce": 0.0, "Ho": 0.0}, "lowest_empty_state_shares": {"O": 0.04, "Si": 0.0, "Hf": 0.0, "Ce": 0.96, "Ho": 0.0}, "threshold_shift_V": -1.31, "largest_force_left_eV_per_angstrom": 0.09, "dopants": {"Ce": {"effective_coordination_number": 4.6, "oxygen_bond_angstrom": 2.208, "share_of_its_oxygens_on_Si": 0.3, "share_of_its_oxygens_on_Hf": 0.6}, "Ho": {"effective_coordination_number": 5.48, "oxygen_bond_angstrom": 2.261, "share_of_its_oxygens_on_Si": 0.45, "share_of_its_oxygens_on_Hf": 0.59}}, "Si_O_Si_bridges": 41, "oxygens_on_one_Si": 13, "O_O_bonds": 0}, "structure_from_the_learned_potentials": {"cell_angstrom": [10.5, 10.5, 29.0], "elements": "O Si Si O O Si Si O O Si O O Si O O O O O Si O O O O O O O O O Si O O Si O O O Si Si O O O Si O O O Si O O Si O O Si Si Si O Si O O O O Si O O Si Si Si O Si Si O O O O O O Hf O Hf Hf O O O O Hf Hf O Hf O O O O O O Hf Hf O O Hf Hf O O Hf O O Hf Hf O O O O Hf Hf O O Hf O O Hf O O O O O Hf O O Hf O Hf O Hf O O O O Hf O O O Hf O O O O Hf O O O O O O O Ce O Ho O Ho Ce Ho O O Ho Ho Ho O O", "tags": "011101000001011010001111010101010000000011110111101000111001010111011001112211222121221112221211221122122221111211211122121212111222221211221121111111111111111111111", "positions_angstrom": [[0.079, 10.281, 7.663], [8.677, 3.634, 11.466], [5.998, 4.808, 12.488], [1.159, 3.665, 9.843], [1.404, 2.57, 7.459], [6.719, 2.998, 9.102], [5.028, 10.358, 7.027], [2.867, 2.865, 5.349], [10.083, 4.404, 7.682], [9.795, 4.608, 6.071], [2.537, 8.238, 8.431], [5.381, 2.69, 9.788], [1.362, 2.436, 5.837], [7.011, 9.18, 17.896], [4.122, 0.371, 10.843], [9.0, 10.304, 5.504], [7.468, 4.071, 12.453], [5.268, 10.115, 8.606], [1.043, 3.939, 8.259], [8.203, 4.44, 5.72], [8.741, 9.217, 9.499], [6.082, 5.899, 11.245], [7.995, 0.226, 16.118], [1.068, 6.305, 10.03], [4.459, 1.349, 6.723], [8.794, 10.262, 12.29], [0.972, 0.906, 5.447], [4.997, 8.231, 10.32], [0.024, 10.211, 6.025], [1.925, 4.715, 12.046], [4.045, 9.175, 6.494], [1.293, 9.244, 11.977], [6.815, 3.069, 7.503], [0.403, 8.743, 5.504], [2.076, 5.134, 7.864], [9.358, 0.05, 8.715], [3.682, 5.298, 8.086], [0.218, 3.483, 5.31], [10.279, 6.094, 5.621], [7.656, 1.917, 5.384], [4.741, 6.7, 10.776], [0.482, 8.478, 13.123], [4.712, 3.853, 12.293], [0.859, 0.36, 11.935], [0.621, 7.326, 6.244], [4.027, 5.678, 9.662], [9.397, 2.367, 12.174], [5.179, 9.876, 10.202], [6.67, 10.255, 10.799], [2.228, 7.192, 6.033], [4.976, 2.208, 16.198], [4.264, 2.882, 6.195], [7.805, 0.562, 6.249], [8.265, 0.832, 7.794], [9.967, 0.884, 12.613], [2.855, 9.186, 12.463], [8.013, 3.372, 9.948], [6.435, 10.212, 6.244], [4.238, 3.925, 7.452], [3.861, 8.19, 13.291], [4.31, 6.599, 7.332], [9.785, 4.796, 11.281], [3.308, 7.849, 7.042], [0.868, 4.952, 10.905], [1.16, 7.698, 9.183], [9.217, 0.929, 10.073], [7.058, 3.302, 5.932], [8.26, 10.193, 10.77], [3.902, 6.856, 12.191], [5.545, 3.432, 5.315], [0.199, 7.421, 7.828], [1.76, 5.532, 17.726], [9.73, 7.142, 20.03], [4.535, 5.599, 17.886], [4.181, 3.685, 22.164], [0.3, 3.688, 23.638], [5.731, 9.017, 19.518], [3.151, 7.096, 18.369], [5.597, 5.44, 21.681], [3.067, 5.435, 21.876], [2.741, 0.184, 23.686], [4.364, 8.788, 17.838], [6.845, 1.934, 23.264], [0.574, 5.406, 19.635], [8.318, 5.435, 21.876], [6.846, 8.933, 23.264], [8.589, 4.202, 16.109], [1.695, 10.467, 19.393], [10.191, 1.024, 14.201], [7.99, 7.183, 23.688], [5.55, 3.688, 23.636], [5.594, 1.938, 21.679], [2.856, 10.301, 17.662], [1.596, 8.932, 23.266], [9.781, 1.905, 17.962], [9.682, 3.628, 20.09], [1.596, 5.434, 23.267], [4.183, 7.185, 22.165], [1.77, 8.488, 17.738], [3.763, 3.27, 15.75], [1.596, 1.934, 23.264], [0.3, 0.188, 23.638], [9.703, 5.311, 18.183], [9.433, 3.685, 22.164], [9.432, 7.186, 22.164], [0.299, 7.189, 23.64], [0.345, 1.939, 21.681], [5.213, 8.856, 13.816], [9.737, 0.199, 20.01], [8.25, 7.311, 17.792], [5.822, 5.484, 19.562], [3.068, 8.934, 21.876], [9.792, 7.004, 16.233], [8.407, 3.69, 18.563], [7.991, 0.184, 23.687], [2.146, 1.75, 17.696], [8.379, 0.185, 18.403], [4.938, 2.439, 17.822], [2.741, 7.182, 23.689], [3.067, 1.936, 21.875], [1.78, 7.088, 19.854], [8.318, 8.935, 21.876], [0.091, 5.128, 16.284], [2.742, 3.684, 23.69], [1.613, 3.608, 19.633], [9.432, 0.186, 22.163], [4.466, 0.246, 19.836], [5.826, 1.958, 19.599], [7.194, 5.283, 18.014], [4.181, 0.186, 22.163], [5.549, 0.189, 23.637], [0.347, 5.439, 21.682], [8.318, 1.936, 21.874], [5.549, 7.188, 23.64], [0.468, 8.766, 19.522], [0.346, 8.938, 21.68], [3.137, 7.421, 14.528], [4.42, 7.212, 20.006], [6.846, 5.434, 23.266], [5.596, 8.938, 21.681], [6.921, 7.257, 19.511], [4.433, 3.724, 20.016], [7.992, 3.684, 23.689], [0.69, 1.793, 19.442], [1.952, 10.154, 15.842], [5.675, 5.454, 13.939], [2.636, 2.302, 13.307], [0.999, 8.788, 10.398], [4.575, 0.619, 16.097], [9.531, 8.954, 18.102], [6.951, 3.725, 19.952], [1.899, 1.714, 15.076], [7.004, 7.262, 16.201], [6.093, 9.292, 15.793], [7.36, 1.988, 18.116], [3.535, 2.364, 11.313], [8.717, 2.074, 15.619], [1.029, 8.034, 15.161], [6.99, 0.191, 19.885], [6.352, 2.741, 15.534], [3.133, 5.146, 13.774], [3.171, 3.724, 18.113], [6.49, 5.125, 15.917], [0.438, 3.154, 15.738], [1.291, 5.741, 14.87]]}, "structure_after_r2SCAN": {"cell_angstrom": [10.5, 10.5, 29.0], "elements": "O Si Si O O Si Si O O Si O O Si O O O O O Si O O O O O O O O O Si O O Si O O O Si Si O O O Si O O O Si O O Si O O Si Si Si O Si O O O O Si O O Si Si Si O Si Si O O O O O O Hf O Hf Hf O O O O Hf Hf O Hf O O O O O O Hf Hf O O Hf Hf O O Hf O O Hf Hf O O O O Hf Hf O O Hf O O Hf O O O O O Hf O O Hf O Hf O Hf O O O O Hf O O O Hf O O O O Hf O O O O O O O Ce O Ho O Ho Ce Ho O O Ho Ho Ho O O", "tags": "011101000001011010001111010101010000000011110111101000111001010111011001112211222121221112221211221122122221111211211122121212111222221211221121111111111111111111111", "positions_angstrom": [[0.079, 10.281, 7.663], [8.668, 3.572, 11.481], [5.982, 4.772, 12.404], [1.134, 3.626, 9.822], [1.404, 2.57, 7.459], [6.731, 2.946, 9.096], [5.028, 10.358, 7.027], [2.867, 2.865, 5.349], [10.083, 4.404, 7.682], [9.795, 4.608, 6.071], [2.537, 8.238, 8.431], [5.386, 2.595, 9.73], [1.362, 2.436, 5.837], [7.088, 9.011, 17.567], [4.068, 0.333, 10.812], [9.0, 10.304, 5.504], [7.463, 4.061, 12.439], [5.268, 10.115, 8.606], [1.043, 3.939, 8.259], [8.203, 4.44, 5.72], [8.703, 9.197, 9.428], [6.095, 5.888, 11.187], [7.833, 0.094, 15.741], [1.035, 6.272, 10.022], [4.459, 1.349, 6.723], [8.76, 10.132, 12.222], [0.972, 0.906, 5.447], [4.973, 8.198, 10.276], [0.024, 10.211, 6.025], [1.996, 4.632, 11.949], [4.045, 9.175, 6.494], [1.251, 9.187, 11.911], [6.815, 3.069, 7.503], [0.403, 8.743, 5.504], [2.076, 5.134, 7.864], [9.358, 0.05, 8.715], [3.682, 5.298, 8.086], [0.218, 3.483, 5.31], [10.279, 6.094, 5.621], [7.656, 1.917, 5.384], [4.738, 6.67, 10.743], [0.414, 8.412, 13.017], [4.733, 3.8, 12.144], [0.826, 0.303, 11.851], [0.621, 7.326, 6.244], [4.025, 5.641, 9.645], [9.293, 2.263, 12.226], [5.136, 9.845, 10.194], [6.63, 10.217, 10.781], [2.228, 7.192, 6.033], [4.929, 2.14, 15.789], [4.264, 2.882, 6.195], [7.805, 0.562, 6.249], [8.265, 0.832, 7.794], [9.925, 0.753, 12.539], [2.801, 9.096, 12.395], [8.014, 3.327, 9.956], [6.435, 10.212, 6.244], [4.238, 3.925, 7.452], [3.819, 8.093, 13.199], [4.31, 6.599, 7.332], [9.813, 4.7, 11.326], [3.308, 7.849, 7.042], [0.875, 4.906, 10.895], [1.157, 7.664, 9.169], [9.196, 0.892, 10.085], [7.058, 3.302, 5.932], [8.208, 10.122, 10.718], [3.844, 6.774, 12.111], [5.545, 3.432, 5.315], [0.199, 7.421, 7.828], [1.853, 5.408, 17.316], [9.7, 6.996, 19.52], [4.654, 5.453, 17.434], [4.142, 3.533, 21.738], [0.26, 3.536, 23.212], [5.745, 8.866, 19.115], [3.184, 6.947, 17.927], [5.557, 5.288, 21.255], [3.028, 5.283, 21.45], [2.702, 0.032, 23.26], [4.45, 8.633, 17.379], [6.806, 1.782, 22.838], [0.645, 5.26, 19.238], [8.279, 5.283, 21.45], [6.806, 8.781, 22.838], [8.483, 4.067, 15.809], [1.672, 10.351, 19.035], [10.157, 0.793, 14.121], [7.951, 7.031, 23.262], [5.511, 3.536, 23.21], [5.555, 1.786, 21.252], [2.936, 10.213, 17.393], [1.557, 8.78, 22.839], [9.785, 1.736, 17.529], [9.691, 3.408, 19.686], [1.556, 5.282, 22.84], [4.143, 7.033, 21.739], [1.835, 8.378, 17.392], [3.721, 3.235, 15.397], [1.556, 1.782, 22.838], [0.261, 0.036, 23.211], [9.847, 5.007, 17.786], [9.394, 3.533, 21.738], [9.393, 7.034, 21.738], [0.26, 7.037, 23.214], [0.306, 1.786, 21.254], [5.211, 8.763, 13.568], [9.709, 0.07, 19.609], [8.282, 7.23, 17.471], [5.852, 5.352, 19.187], [3.029, 8.782, 21.45], [9.748, 6.869, 15.958], [8.43, 3.541, 18.174], [7.952, 0.031, 23.26], [2.178, 1.648, 17.344], [8.386, 0.063, 18.021], [5.001, 2.456, 17.393], [2.701, 7.03, 23.262], [3.028, 1.784, 21.449], [1.793, 6.953, 19.437], [8.278, 8.783, 21.45], [0.038, 4.982, 15.874], [2.702, 3.532, 23.263], [1.636, 3.472, 19.248], [9.392, 0.034, 21.737], [4.405, 0.125, 19.244], [5.82, 1.843, 19.165], [7.335, 5.24, 17.753], [4.142, 0.033, 21.737], [5.51, 0.037, 23.211], [0.308, 5.287, 21.255], [8.279, 1.784, 21.448], [5.51, 7.036, 23.213], [0.488, 8.632, 19.106], [0.307, 8.786, 21.254], [3.163, 7.361, 14.489], [4.394, 7.052, 19.576], [6.807, 5.282, 22.839], [5.557, 8.786, 21.255], [6.894, 7.154, 19.208], [4.416, 3.598, 19.6], [7.952, 3.532, 23.262], [0.664, 1.678, 19.044], [1.972, 10.045, 15.566], [5.569, 5.426, 13.821], [2.653, 2.215, 13.094], [0.947, 8.772, 10.332], [4.506, 0.561, 15.775], [9.608, 8.895, 17.649], [6.947, 3.569, 19.545], [1.83, 1.56, 14.828], [6.956, 7.119, 15.909], [6.019, 9.122, 15.541], [7.364, 1.855, 17.692], [3.515, 2.358, 11.178], [8.539, 1.959, 15.266], [1.014, 7.954, 15.02], [6.948, 0.075, 19.48], [6.285, 2.633, 15.069], [3.16, 5.003, 13.693], [3.177, 3.609, 17.732], [6.363, 5.043, 15.772], [0.367, 3.07, 15.317], [1.272, 5.709, 14.561]]}, "notes_on_the_results": {"known_limit": "Where our DFT code holds a lanthanide's 4f shell in the core, it uses pslibrary's PAW files with an added f projector. That projector was set by agreement with VASP, so a repeat in VASP isn't wholly independent. "}, "run_times": ["melt and quench of 2 cells with the learned potential PET-MAD, 64 runs (165 atoms): 2,097 to 5,542 s each on 4 vCPUs (AMD EPYC, Intel Xeon).", "r²SCAN relaxation in our DFT code, 128 runs (165 atoms): 341 to 6,477 s each on 16 vCPUs (AMD EPYC, Intel Xeon).", "HSE06 single point in our DFT code, 4 runs (165 atoms): 601 to 777 s each on 16 vCPUs (AMD EPYC)."]}